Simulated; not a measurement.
{"formula": "CsLiMoF6", "space_group": "C2", "property": "magnetic ground state among collinear orders", "method": {"name": "r²SCAN+U (U = 2.7 eV on Mo)", "program": "dft", "known_error": "On oxides and halides with a U in our tests, it told rightly whether a magnet has a net moment or is an antiferromagnet in 158 of 184, missed measured ordered moments by 0.3 μB on average, and gave an order to 10 of 11 that really have none. Its competing phases and elements may have used any of our builds. Put on one zero, their energies agreed within 0.13 meV per atom in nine of ten, but about one magnetic run in fifty ended in another state."}, "notes": ["The moments are spins alone, and a site's is that within a sphere whose radius is about 0.4 of its atom's shortest bond. That holds only a third to three quarters of a 4d or 5d ion's spin.", "A label such as F3 counts that element's sites, in the structure's order.", "The gap in r²SCAN+U may be too narrow, but a U on Mo or W can also open a gap in a crystal that is really a metal."], "caution": "Some of these results are doubtful; see the notes after them.", "structure": {"cell": {"a": 5.499, "b": 9.066, "c": 6.538, "beta": 91.71}, "sites": [["Cs", "2a", 0, 0, 0], ["Li", "2b", 0, 0.6843, 0.5], ["Mo", "2b", 0, 0.3403, 0.5], ["F", "4c", 0.1247, 0.5072, 0.6635], ["F", "4c", 0.1864, 0.2078, 0.6767], ["F", "4c", 0.199, 0.8251, 0.6646]], "relaxed_in": "r²SCAN+U (U = 2.7 eV on Mo)", "starting_structure": "a calculated one from the Alexandria database"}, "values": {"magnetic_order": "ferromagnetic", "kind_of_order_is_decided_in_this_method": false, "net_moment_μB_per_formula_unit": 2.0, "magnetisation_T": 0.14, "site_moments_μB": {"Mo": 1.09, "F3": 0.04}, "list_of_orders": [{"order": "parallel spins", "energy_meV_per_magnetic_atom": 0}, {"order": "spins opposed in none of the Mo–Mo pairs at 5.30 Å and all at 6.54 Å", "energy_meV_per_magnetic_atom": 0.0}, {"order": "spins opposed in half of the Mo–Mo pairs at 5.30 Å and none at 6.54 Å", "energy_meV_per_magnetic_atom": 0.1}, {"order": "spins opposed in half of the Mo–Mo pairs at 5.30 Å and all at 6.54 Å", "energy_meV_per_magnetic_atom": 0.1}, {"order": "spins opposed in all of the Mo–Mo pairs at 5.30 Å and none at 6.54 Å", "energy_meV_per_magnetic_atom": 0.1}]}, "ground_state": {"method": "r²SCAN+U", "program": "dft", "energy_above_hull_meV_per_atom": 25}, "notes_on_the_results": {"notes": ["By their coarse meshes of k-points, the list's energies can be several meV off.", "The lowest orders that were compared lie within 1 meV per magnetic atom of each other, so in this method the crystal would order only below about 10 K, if at all, unless other pairs of spins couple more strongly.", "The magnetic order is undecided, since the lowest states are too close to rank with confidence. One of them has opposed spins and no net moment, and the values are for another.", "This is the lowest state found from seven collinear starts. The list's distances and energies, per Mo, are from rougher runs with fewer k-points, on the structure relaxed from parallel spins. With the full k-points, and relaxed only where that promised a gain, the best other state lies within 0.1 meV per Mo of it. The list leaves out further states, from +0.1 up.", "The electrons with a U may settle in several states, and this is the lowest that a search found in this cell."]}}